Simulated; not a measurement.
{"film": "amorphous Hf₂Si₂O₅N₂", "gas": "HCl", "bond": "Hf–N", "reaction": "Hf–N + HCl → Hf–Cl + H–N", "method": "Plane-wave PAW DFT in VASP 6.6.1, at Γ, in fixed periodic cells with one molecule and no spin. The learned potential PET-MAD, with D3(BJ), proposed paths from each bond's roomiest sides, chose the bonds that DFT repeats, and chose the optimiser's steps. r²SCAN+rVV10 converged every minimum and saddle on its own forces at 400 eV, and relaxed down both sides of each saddle. Vibrations, and the energies that an outcome or a doubt quotes, are also at those settings. The other energies are single points at those structures, at 600 eV and with harder PAW datasets for most non-metals, in r²SCAN+rVV10, r²SCAN, rev-vdW-DF2 and PBE0-D3(BJ), of which the last three may prefer other structures. The top and the products were also tried as a triplet and with opposed spins, in r²SCAN+rVV10.", "cells": "The film is modelled by 6 periodic cells, with no surface, which were chosen from 12 for a low energy, a wide gap and few dangling bonds. First the learned potential PET-MAD-S 1.6 quenched them from the melt at a median of about 70 K/ps, with springs to keep hot anions from pairing. r²SCAN, in an earlier build of our DFT code, then aged each by keeping whichever of over 100 local disturbances lowered it, and r²SCAN+rVV10 relaxed it to zero stress. This record uses 3 of them, with their atoms relaxed again in VASP.", "atoms_in_a_cell": {"Hf": 20, "N": 20, "O": 50, "Si": 20}, "check_against_measurements": "These reactions missed our check against the literature, which is thin, and covers only H₂O and H₂ at Si–O, Ge–O, Si–Si and Si–N. With zero-point energies, r²SCAN+rVV10's lowest energies of reaction were 0.5 to 1.6 eV under four measured enthalpies, in silica, a sodium silicate and amorphous silicon, with one sign right. That mean error of 1.1 eV, or 530% of their size, misses both our first mark of 35% and the looser 0.3 eV that replaced it. Looking afterwards, we found each measured value between our lowest and typical ones, so these quickly made cells' most strained bonds are probably weaker than those that such measurements see. Only two of three measured orders were right, as H₂ came out harder to free from silicon than from its nitride. Two barriers met their mark of 25% on average, which says little: H₂'s release from silicon was 36% too high, and SiO₂'s typical barrier for H₂O matched a value that a model only extrapolates from the growth of cracks.", "known_errors": "In 14 such reactions of small molecules, all four functionals put the top too low against CCSD(T), by 0.16 to 0.23 eV on average (12 to 18%). So their agreement doesn't bound the error, and a rate may be 10³ to 10⁴ times too high at 25 °C, though tunnelling would raise the true one. Their energies of reaction were 0.03 to 0.05 eV off (4 to 8%). At 26 bonds in films, none of them a sulphide or selenide, our second DFT code agreed in r²SCAN+rVV10 to about 0.01 eV (1 to 2%). So did a 2×2×2 mesh, but for In₂O₃ and silicon's Si–Si, where it was 0.05 to 0.08 eV higher (3 to 13%). The search can miss the molecule's lowest pose near a bond, which leaves a barrier too low. The rest is by the learned potential. In a cell twice as wide, tops moved by 0.05 eV on average (3%) and products by 0.08 eV (13%), mostly down. The choice of random bonds leaves a typical value unsure by about 0.2 eV (11% of a top, and 27% of an energy of reaction), and a lowest value depends on these cells' few most strained bonds. The search is less sure in a film with a metal. In three of six such cases, twice the effort found a top or products 0.3 to 0.4 eV lower (about half the lowest values' mean size). It moved medians by up to 0.4 eV (45% of their mean size) for H₂O, and by up to 1.9 eV (160%) for HBr in Al₂O₃, so a large molecule's typical values in a dense film mean little.", "definitions": "The molecule H–Y splits across one of the film's bonds M–X, to give M–Y and X–H. Here M is Hf, X is N, and Y is the molecule's Cl. At a metal, Y usually ends among several cations, of which M is only one and needn't be the nearest, so a film's different bonds can give much the same products. Energies over the free gas include the strain of making room in a cell of fixed volume, which a surface would spare, and which can outweigh the bonds' own energies in a dense film or for a large molecule. The molecule reacts alone, inside the film. A second molecule, a surface, a charge or a radical can lower the barrier greatly. Other reactions, as where H goes to an atom that isn't bonded to M, weren't searched, and may be easier or end lower. These products too may lie lower once they have moved further apart. The top is the path's highest saddle, and the barrier counts from the lowest minimum found before it, which is usually the intact molecule near the bond or bound to M. Its way through the film to that minimum isn't included, and may be the slower step. The potential also proposed other forms of the molecule and of the products near the path's two ends, and the ways between those and the path weren't followed. The energy of reaction is that of the products' lowest form found. Where the film relaxed lower once the gas was taken away, energies count from that. Rates are for one bond, by harmonic transition-state theory, with no tunnelling or back reaction. Only the molecule, M, X and X's own H vibrate, none more softly than 60 cm⁻¹. A prefactor goes with the barrier as given, and so holds the zero-point term. The rate at 1 bar is the rate once there times the chance that a molecule is there, in equilibrium with an ideal gas, and free energies have each gas at 1 bar. The film needn't last at these temperatures.", "search": "The cells have 112 such bonds. The potential searched 24 at random, and 24 more whose tops or products were their cell's lowest in a quicker look at the rest. At the random ones it found the molecule falling apart once it was put there at 11, the molecule splitting at another bond first at 6, no path at 4, products that didn't last at 2 and a saddle at 1. Those counts aren't DFT's. At each bond with a barrier the potential then tried eight more poses of the intact molecule, and any in which the film had moved far or settled was passed over. DFT relaxed the lowest if it looked likely to add at least 0.08 eV and a tenth to the barrier, beyond any lasting change of the film at the path's start. ", "summary_eV": {"the lowest top over the free gas": {"r²SCAN+rVV10": 0.68, "r²SCAN": 1.05, "rev-vdW-DF2": 0.83, "PBE0-D3(BJ)": 0.74, "note": "Of the 6 bonds studied, the molecule falls apart with no barrier once it's put there at 5. The lowest start with no barrier lies about 0.7 eV over the free gas, in r²SCAN+rVV10. By the potential, the molecule splits at another bond first at 6 of 24 random bonds, so it may have easier ways to react. M and X stay bonded."}, "the barrier at the bond with the lowest top": {"r²SCAN+rVV10": 0.55, "r²SCAN": 0.55, "rev-vdW-DF2": 0.55, "PBE0-D3(BJ)": 0.6, "note": "Of the 6 bonds studied, the molecule falls apart with no barrier once it's put there at 5. By the potential, the molecule splits at another bond first at 6 of 24 random bonds, so it may have easier ways to react. M and X stay bonded."}, "the lowest energy of reaction": {"r²SCAN+rVV10": -1.49, "r²SCAN": -1.1, "rev-vdW-DF2": -1.22, "PBE0-D3(BJ)": -1.64, "note": "M and X stay bonded."}, "a typical top over the free gas": {"note": "Of the 3 typical bonds studied, the molecule falls apart with no barrier once it's put there at 3."}, "a typical barrier": {"note": "None is given at a metal, where it would mostly measure dragging a bound molecule from another cation to a crowded bond."}, "a typical energy of reaction": {"r²SCAN+rVV10": 0.37, "r²SCAN": 0.76, "rev-vdW-DF2": 0.51, "PBE0-D3(BJ)": 0.29, "note": "It's over 3 bonds. The potential found a path of this reaction's own at only 12 of 24 random bonds. M and X stay bonded at 3 of them. A doubt at one of them: With the gas taken from the path's start, the film relaxes to a form 1.64 eV over its first, so energies over the bare film may be too high by as much."}}, "methods_agree_on": {"the sign of the lowest energy of reaction": true, "the sign of a typical energy of reaction": true, "the order of their energies of reaction": true}, "bonds": [{"cell": 1, "atoms_M_and_X": [2, 32], "chosen_for": "low products", "outcome": "Once put beside the bond, the molecule falls apart with no barrier. It was let go from a structure that the potential had relaxed with the molecule held together, which is no minimum, and which r²SCAN+rVV10 at 400 eV puts about 0.9 eV over the free gas. The products' lowest form is 0.80 eV under the path's own end. M and X stay bonded in the products.", "over_the_free_gas_and_the_bare_film_eV": {"products": {"r²SCAN+rVV10": -1.49, "r²SCAN": -1.1, "rev-vdW-DF2": -1.22, "PBE0-D3(BJ)": -1.64}}, "r²SCAN+rVV10": {"zero-point_energies_to_add_eV": {"products": 0.17}, "film_relaxed_lower_by_eV": 0.15, "bare_film": {"M's_neighbours_Å": "O 2.03, O 2.05, N 2.06, O 2.06, O 2.07, O 2.71", "X's_neighbours_Å": "Si 1.66, Hf 2.06, Hf 2.27", "angles_at_X_from_M_degrees": [100, 120], "distances_Å": {"M–X": 2.06}, "Bader_charges": {"M": 2.6, "X": -1.96}, "gap_at_Γ_eV": {"r²SCAN+rVV10": 3.73, "PBE0-D3(BJ)": 5.42}}, "products": {"distances_Å": {"M–X": 2.19, "M–Y": 2.66, "Y–H": 4.16, "X–H": 1.03}, "Bader_charges": {"M": 2.62, "X": -1.8, "Y": -0.7, "H": 0.39}, "Y's_neighbours_Å": "Hf 2.57, Hf 2.66, Hf 2.98", "other_bonds_changed": {"made": {"Hf–O": 3, "Hf–N": 1, "Hf–Cl(Y)": 2}, "parted": {"Hf–O": 3, "Hf–N": 1}}, "gap_at_Γ_eV": {"r²SCAN+rVV10": 3.77, "PBE0-D3(BJ)": 5.48}}, "atoms_about_M_in_the_products_Å": "Hf(M) 0.00 0.00 0.00; O -0.47 0.45 1.91; O 1.70 -0.77 0.78; O -0.61 -1.83 0.63; O 1.07 0.62 -1.67; N(X) -1.29 1.60 -0.74; H(H) -2.10 1.07 -1.09; Cl(Y) 1.56 2.07 0.62; O 0.25 -1.50 -2.47; Si -2.00 2.74 0.31; Hf 0.25 2.22 -2.69; O -3.43 -0.44 0.54; O -1.03 0.63 -3.54; Hf 3.52 -0.05 1.31; O -3.05 2.04 1.36; N -0.89 3.82 1.03; N 0.44 3.85 -1.56; N -3.49 -0.26 -2.74; O 3.31 1.34 2.73; Si -2.70 1.07 -3.52; O -2.28 2.63 -3.06; Hf 2.68 3.75 -0.98; O -3.07 3.79 -0.44; O -4.62 1.73 -1.37; Si 3.58 2.90 2.53; O 3.93 3.44 1.00", "rates": {"25 °C": {"free_energy_of_reaction_eV": -0.86}, "400 °C": {"free_energy_of_reaction_eV": -0.24}, "900 °C": {"free_energy_of_reaction_eV": 0.57}}}}, {"cell": 1, "atoms_M_and_X": [3, 37], "chosen_for": "being typical", "no_result": "r²SCAN+rVV10 gave no result here. The products fell back."}, {"cell": 1, "atoms_M_and_X": [9, 21], "chosen_for": "being typical", "outcome": "Once put beside the bond, the molecule falls apart with no barrier. It was let go from a structure that the potential had relaxed with the molecule held together, which is no minimum, and which r²SCAN+rVV10 at 400 eV puts about 2.1 eV over the free gas. M and X stay bonded in the products.", "over_the_free_gas_and_the_bare_film_eV": {"products": {"r²SCAN+rVV10": 0.21, "r²SCAN": 0.63, "rev-vdW-DF2": 0.26, "PBE0-D3(BJ)": 0.21}}, "r²SCAN+rVV10": {"zero-point_energies_to_add_eV": {"products": 0.17}, "bare_film": {"M's_neighbours_Å": "O 1.99, O 2.11, O 2.18, N 2.20, N 2.34, N 2.41, O 2.42, O 2.65", "X's_neighbours_Å": "Si 1.71, Si 1.74, Hf 2.41, Hf 2.48", "angles_at_X_from_M_degrees": [90, 97, 129], "distances_Å": {"M–X": 2.41}, "Bader_charges": {"M": 2.56, "X": -2.16}, "gap_at_Γ_eV": {"r²SCAN+rVV10": 3.65, "PBE0-D3(BJ)": 5.32}}, "products": {"distances_Å": {"M–X": 2.45, "M–Y": 3.09, "Y–H": 2.29, "X–H": 1.04}, "Bader_charges": {"M": 2.58, "X": -1.98, "Y": -0.69, "H": 0.45}, "Y's_neighbours_Å": "Hf 2.60, Hf 2.74, Hf 3.09", "other_bonds_changed": {"made": {"Hf–Cl(Y)": 2, "Hf–O": 1, "N–Si": 1}, "parted": {"Hf–N(X)": 1, "Hf(M)–N": 1}}, "gap_at_Γ_eV": {"r²SCAN+rVV10": 3.36, "PBE0-D3(BJ)": 5.07}}, "atoms_about_M_in_the_products_Å": "Hf(M) 0.00 0.00 0.00; O 0.44 1.90 -0.03; O 0.17 -0.04 2.03; O -1.95 0.61 0.20; N 0.55 -2.02 -0.60; O -1.01 -0.45 -2.05; N(X) 1.91 0.10 -1.53; H(H) 2.49 0.24 -0.68; O -1.60 -1.70 1.59; Si 1.74 -1.69 -1.75; Cl(Y) 2.65 -0.93 1.29; Si 2.45 1.45 -2.54; O 3.12 -2.43 -1.23; N 3.77 1.90 0.14; N 1.43 1.25 -3.89; Hf 3.96 -3.05 0.54; O 4.14 1.13 -2.70; Hf 5.02 0.38 0.89; O 5.15 -1.74 1.37", "rates": {"25 °C": {"free_energy_of_reaction_eV": 0.84}, "400 °C": {"free_energy_of_reaction_eV": 1.46}, "900 °C": {"free_energy_of_reaction_eV": 2.26}}}}, {"cell": 2, "atoms_M_and_X": [4, 37], "chosen_for": "a low top", "outcome": "Once put beside the bond, the molecule falls apart with no barrier. It was let go from a structure that the potential had relaxed with the molecule held together, which is no minimum, and which r²SCAN+rVV10 at 400 eV puts about 0.7 eV over the free gas. M and X stay bonded in the products.", "over_the_free_gas_and_the_bare_film_eV": {"products": {"r²SCAN+rVV10": -1.24, "r²SCAN": -0.86, "rev-vdW-DF2": -1.02, "PBE0-D3(BJ)": -1.3}}, "r²SCAN+rVV10": {"zero-point_energies_to_add_eV": {"products": 0.16}, "bare_film": {"M's_neighbours_Å": "O 1.98, N 2.01, N 2.10, O 2.23, O 2.24", "X's_neighbours_Å": "Hf 2.01, Hf 2.15, Hf 2.32, Hf 2.53", "angles_at_X_from_M_degrees": [96, 103, 151], "distances_Å": {"M–X": 2.01}, "Bader_charges": {"M": 2.42, "X": -1.72}, "gap_at_Γ_eV": {"r²SCAN+rVV10": 3.14, "PBE0-D3(BJ)": 4.85}}, "products": {"distances_Å": {"M–X": 2.15, "M–Y": 2.72, "Y–H": 2.19, "X–H": 1.04}, "Bader_charges": {"M": 2.48, "X": -1.6, "Y": -0.73, "H": 0.36}, "Y's_neighbours_Å": "Hf 2.64, Hf 2.71, Hf 2.72", "other_bonds_changed": {"made": {"Hf–Cl(Y)": 2}}, "gap_at_Γ_eV": {"r²SCAN+rVV10": 2.97, "PBE0-D3(BJ)": 4.65}}, "atoms_about_M_in_the_products_Å": "Hf(M) 0.00 0.00 0.00; O -1.24 1.02 -1.19; N -1.01 1.12 1.42; N(X) -1.32 -1.59 -0.58; O 1.75 0.25 1.27; O 1.45 0.18 -1.67; H(H) -1.37 -1.93 0.40; Cl(Y) -0.11 -1.64 2.16; N 1.78 2.40 -0.24; Hf 2.55 -1.70 1.65; Hf -0.01 -3.16 -1.49; N 1.39 -3.22 0.29; Hf -3.19 -0.23 -1.48; O -0.11 -1.85 -3.16; O 0.29 0.39 3.95; O -4.17 -1.79 -0.50; O -2.27 -3.52 1.98; O -1.35 -4.39 -0.63; Hf -3.09 -3.49 -0.02; Hf -2.25 -1.99 3.68; N 2.23 -3.38 2.85", "rates": {"25 °C": {"free_energy_of_reaction_eV": -0.62}, "400 °C": {"free_energy_of_reaction_eV": -0.01}, "900 °C": {"free_energy_of_reaction_eV": 0.78}}}}, {"cell": 2, "atoms_M_and_X": [7, 36], "chosen_for": "being typical", "outcome": "Once put beside the bond, the molecule falls apart with no barrier. It was let go from a structure that the potential had relaxed with the molecule held together, which is no minimum, and which r²SCAN+rVV10 at 400 eV puts about 2.8 eV over the free gas. M and X stay bonded in the products.", "over_the_free_gas_and_the_bare_film_eV": {"products": {"r²SCAN+rVV10": -0.09, "r²SCAN": 0.28, "rev-vdW-DF2": 0.14, "PBE0-D3(BJ)": -0.25}}, "r²SCAN+rVV10": {"zero-point_energies_to_add_eV": {"products": 0.18}, "bare_film": {"M's_neighbours_Å": "N 1.96, O 2.12, N 2.12, O 2.16, O 2.36, N 2.55", "X's_neighbours_Å": "Si 1.72, Si 1.73, Hf 2.20, Hf 2.55", "angles_at_X_from_M_degrees": [94, 97, 132], "distances_Å": {"M–X": 2.55}, "Bader_charges": {"M": 2.49, "X": -2.18}, "gap_at_Γ_eV": {"r²SCAN+rVV10": 3.14, "PBE0-D3(BJ)": 4.85}}, "products": {"distances_Å": {"M–X": 3.0, "M–Y": 2.69, "Y–H": 2.71, "X–H": 1.03}, "Bader_charges": {"M": 2.52, "X": -1.9, "Y": -0.7, "H": 0.39}, "Y's_neighbours_Å": "Hf 2.49, Hf 2.69, Hf 2.72, Hf 2.93", "other_bonds_changed": {"made": {"Hf–Cl(Y)": 3, "Hf–O": 1, "O–Si": 1}, "parted": {"Hf–O": 3}}, "gap_at_Γ_eV": {"r²SCAN+rVV10": 3.02, "PBE0-D3(BJ)": 4.75}}, "atoms_about_M_in_the_products_Å": "Hf(M) 0.00 0.00 0.00; O 0.99 1.30 -1.26; O 0.83 -1.83 0.53; N -1.83 -0.27 0.96; N 0.91 0.84 1.71; O -0.06 -1.30 -1.69; H(H) -1.12 2.06 0.58; Cl(Y) -1.89 0.84 -1.72; Si 0.58 -2.58 -0.92; N(X) -0.74 2.91 0.14; Si 0.96 2.98 -0.55; Hf -3.70 0.28 0.22; Hf -1.04 -1.11 -3.74; N 0.63 3.47 -2.22; O -3.91 -1.18 -1.07; Hf -2.10 3.32 -1.67; Si -1.01 4.06 1.44; N -3.62 2.86 0.01; O 1.13 4.54 0.05; O 0.19 4.05 2.50; N -2.39 3.56 2.38; O -2.40 0.46 -4.33; N -1.16 5.68 0.90", "rates": {"25 °C": {"free_energy_of_reaction_eV": 0.55}, "400 °C": {"free_energy_of_reaction_eV": 1.19}, "900 °C": {"free_energy_of_reaction_eV": 2.01}}}, "doubts": ["Some of these results are doubtful; see the notes after them."], "notes_on_the_results": {"doubts": ["With the gas taken from the path's start, the film relaxes to a form 1.64 eV over its first, so energies over the bare film may be too high by as much."]}}, {"cell": 3, "atoms_M_and_X": [10, 25], "chosen_for": "being typical", "outcome": "Once put beside the bond, the molecule falls apart with no barrier. It was let go from a structure that the potential had relaxed with the molecule held together, which is no minimum, and which r²SCAN+rVV10 at 400 eV puts about 2.4 eV over the free gas. The products' lowest form is 0.49 eV under the path's own end. The products' relaxation stopped short of convergence, with a largest force of 0.04 eV/Å. M and X stay bonded in the products.", "over_the_free_gas_and_the_bare_film_eV": {"products": {"r²SCAN+rVV10": 0.99, "r²SCAN": 1.37, "rev-vdW-DF2": 1.13, "PBE0-D3(BJ)": 0.91}}, "r²SCAN+rVV10": {"zero-point_energies_to_add_eV": {"products": 0.17}, "bare_film": {"M's_neighbours_Å": "N 2.16, O 2.17, N 2.17, O 2.22, O 2.27, O 2.32, N 2.41, O 2.61", "X's_neighbours_Å": "Si 1.72, Hf 2.16, Hf 2.17, Hf 2.33", "angles_at_X_from_M_degrees": [90, 109, 125], "distances_Å": {"M–X": 2.17}, "Bader_charges": {"M": 2.52, "X": -1.97}, "gap_at_Γ_eV": {"r²SCAN+rVV10": 3.23, "PBE0-D3(BJ)": 4.96}}, "products": {"distances_Å": {"M–X": 2.54, "M–Y": 2.6, "Y–H": 3.52, "X–H": 1.04}, "Bader_charges": {"M": 2.52, "X": -1.78, "Y": -0.66, "H": 0.4}, "Y's_neighbours_Å": "Hf 2.60, Hf 2.68, Hf 2.79", "other_bonds_changed": {"made": {"Hf–Cl(Y)": 2}}, "gap_at_Γ_eV": {"r²SCAN+rVV10": 3.37, "PBE0-D3(BJ)": 5.09}}, "atoms_about_M_in_the_products_Å": "Hf(M) 0.00 0.00 0.00; N 1.81 -1.16 -0.02; O 0.29 1.17 -1.87; O -0.90 1.93 0.71; O 0.55 0.33 2.20; O -0.45 -1.92 1.23; N 1.87 1.54 0.04; O -2.17 -0.19 1.12; N(X) -2.01 0.04 -1.55; Cl(Y) 0.01 -1.67 -1.99; Si 1.88 1.52 -1.74; Hf -2.87 1.51 -0.07; H(H) -2.71 0.56 -2.12; Si -2.92 -1.47 -1.41; Hf -0.84 0.40 -3.47; Hf 2.80 -1.70 -1.84; O -4.20 -0.58 -0.76; O 0.34 -0.72 -4.57; O -3.21 -2.27 -2.74; O 0.77 -4.05 -2.57; N -2.21 2.33 -3.68; O -4.09 2.07 -1.74; O -2.50 -0.24 -4.27; Si -3.91 2.37 -3.36", "rates": {"25 °C": {"free_energy_of_reaction_eV": 1.62}, "400 °C": {"free_energy_of_reaction_eV": 2.23}, "900 °C": {"free_energy_of_reaction_eV": 3.04}}}}, {"cell": 3, "atoms_M_and_X": [17, 31], "chosen_for": "a low top", "outcome": "The path has one saddle. The barrier counts from another minimum of the molecule's, which lies 0.12 eV under the path's start. That minimum was found close by in another search, which may not be among these runs. M and X stay bonded in the products.", "over_the_free_gas_and_the_bare_film_eV": {"before the top": {"r²SCAN+rVV10": 0.13, "r²SCAN": 0.5, "rev-vdW-DF2": 0.28, "PBE0-D3(BJ)": 0.14}, "top": {"r²SCAN+rVV10": 0.68, "r²SCAN": 1.05, "rev-vdW-DF2": 0.83, "PBE0-D3(BJ)": 0.74}, "products": {"r²SCAN+rVV10": -0.07, "r²SCAN": 0.3, "rev-vdW-DF2": 0.14, "PBE0-D3(BJ)": -0.03}}, "barrier_eV": {"r²SCAN+rVV10": 0.55, "r²SCAN": 0.55, "rev-vdW-DF2": 0.55, "PBE0-D3(BJ)": 0.6}, "r²SCAN+rVV10": {"zero-point_energies_to_add_eV": {"before the top": 0.07, "top": 0.0, "products": 0.15}, "top's_imaginary_wavenumber_with_the_rest_of_the_film_held_per_cm": 476, "bare_film": {"M's_neighbours_Å": "O 1.89, O 2.02, O 2.11, N 2.12, N 2.17", "X's_neighbours_Å": "Si 1.71, Hf 2.04, Hf 2.12", "angles_at_X_from_M_degrees": [99, 135], "distances_Å": {"M–X": 2.12}, "Bader_charges": {"M": 2.54, "X": -1.91}, "gap_at_Γ_eV": {"r²SCAN+rVV10": 3.23, "PBE0-D3(BJ)": 4.96}}, "before the top": {"distances_Å": {"M–X": 2.12, "M–Y": 3.15, "Y–H": 1.3, "X–H": 4.33}, "Bader_charges": {"M": 2.53, "X": -1.92, "Y": -0.36, "H": 0.37}, "Y's_neighbours_Å": "H 1.30, Hf 3.15", "gap_at_Γ_eV": {"r²SCAN+rVV10": 3.24, "PBE0-D3(BJ)": 4.97}}, "top": {"distances_Å": {"M–X": 2.2, "M–Y": 2.92, "Y–H": 1.46, "X–H": 1.5}, "Bader_charges": {"M": 2.54, "X": -1.89, "Y": -0.5, "H": 0.36}, "gap_at_Γ_eV": {"r²SCAN+rVV10": 3.2, "PBE0-D3(BJ)": 4.95}}, "products": {"distances_Å": {"M–X": 2.23, "M–Y": 2.58, "Y–H": 2.89, "X–H": 1.04}, "Bader_charges": {"M": 2.56, "X": -1.75, "Y": -0.71, "H": 0.39}, "Y's_neighbours_Å": "Hf 2.58", "gap_at_Γ_eV": {"r²SCAN+rVV10": 3.18, "PBE0-D3(BJ)": 4.93}}, "atoms_about_M_at_the_top_Å": "Hf(M) 0.00 0.00 0.00; O 0.34 -1.69 -0.75; O -0.76 0.26 1.86; O -1.92 0.59 -0.50; N 0.32 1.14 -1.85; N(X) 1.82 0.98 0.74; H(H) 1.84 -0.44 1.20; O -0.62 2.64 0.53; Si -1.01 1.83 1.93; Cl(Y) 1.50 -1.72 1.83; Hf 1.85 2.38 -0.85; Si 2.82 1.26 2.13; O 2.04 0.93 3.57; O 4.03 0.07 2.11; N 3.54 2.76 2.30; O 2.71 -2.33 4.35", "rates": {"25 °C": {"log10_prefactor_per_s": 13.5, "log10_rate_once_there_per_s": 4.3, "log10_rate_at_1_bar_per_s": -6.3, "its_range_over_the_methods": [-12.5, -6.3], "free_energy_of_reaction_eV": 0.52}, "400 °C": {"log10_prefactor_per_s": 12.9, "log10_rate_once_there_per_s": 8.8, "log10_rate_at_1_bar_per_s": 0.1, "its_range_over_the_methods": [-2.7, 0.1], "free_energy_of_reaction_eV": 1.1}, "900 °C": {"log10_prefactor_per_s": 12.7, "log10_rate_once_there_per_s": 10.4, "log10_rate_at_1_bar_per_s": 2.4, "its_range_over_the_methods": [0.8, 2.4], "free_energy_of_reaction_eV": 1.85}}}}], "run_times": ["r²SCAN+rVV10 relaxation of the film alone, in VASP, 3 runs (110 atoms): 228 to 423 s each on 16 vCPUs (AMD EPYC, Intel Xeon).", "a search for the reaction's paths with the learned potential PET-MAD and D3(BJ), 3 runs (112 atoms): 5,584 to 5,715 s each on 8 vCPUs (Intel Xeon).", "r²SCAN+rVV10 search for the saddle and its two sides, in VASP, with the learned potential PET-MAD choosing the steps, 7 runs (112 atoms): 502 to 3,699 s each on 16 vCPUs (AMD EPYC, Intel Xeon).", "r²SCAN+rVV10 relaxation of the products, in VASP, with the learned potential PET-MAD choosing the steps, 8 runs (112 atoms): 213 to 1,212 s each on 16 vCPUs (AMD EPYC, Intel Xeon).", "r²SCAN+rVV10 relaxation of the film once the gas is taken out, in VASP, with the learned potential PET-MAD choosing the steps, 7 runs (110 atoms): 288 to 841 s each on 16 vCPUs (AMD EPYC, Intel Xeon).", "a search for the molecule's other poses with the learned potential PET-MAD and D3(BJ) (112 atoms): 100 s on 4 vCPUs (AMD EPYC).", "single points in r²SCAN+rVV10, then rev-vdW-DF2, then r²SCAN, then PBE0-D3(BJ), in VASP, 13 runs (2 to 112 atoms): 176 to 3,226 s each on 16 vCPUs (AMD EPYC, Intel Xeon).", "r²SCAN+rVV10 vibrations of the reacting atoms, by finite differences, in VASP, 14 runs (110 to 112 atoms): 553 to 2,018 s each on 16 vCPUs (AMD EPYC, Intel Xeon).", "r²SCAN+rVV10 single points with no spin, opposed spins and as a triplet, in VASP, 7 runs (112 atoms): 661 to 3,424 s each on 16 vCPUs (AMD EPYC, Intel Xeon).", "r²SCAN+rVV10 relaxation and vibrations of the free gas, in VASP (2 atoms): 303 s on 16 vCPUs (Intel Xeon)."]}